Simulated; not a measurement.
{"formula": "Ag8GeS6", "space_group": "Pna2_1", "property": "point defect", "of": {"defect": "interstitial Ag"}, "method": {"name": "r²SCAN supercell at one k-point, searched from several starting structures in PBEsol, corrected for its size, and set against HSE06's band edges", "program": "VASP 6.6.1, with our DFT code for the band edges and the permittivity, and pydefect 0.10.1 for the correction"}, "notes": ["Charges from +3 to −1 were calculated, in a supercell of 120 atoms whose images lie 13.0 Å apart. There, at one mean-value k-point, away from Γ, VASP relaxed nine defect structures with PBEsol, and then, with r²SCAN, the best at each charge that the defect held. A relaxation stops, often at its first step in the second functional, once it is predicted to gain under 4 meV more in the first or 8 meV in the second, and that gain is counted. One that runs out of steps may have up to 50 meV left. The size correction (after Kumagai and Oba) uses a static permittivity taken as 13.6 to 17.6 by axis. In our DFT code's perturbation theory with r²SCAN a polar vibration is too near zero in frequency to fix the permittivity, and that vibration is taken as real and very soft.", "Only its likeliest places were calculated, so a lower one may have been missed. Only the nearest neighbours are listed, so longer bonds may be left out.", "The remaining notes are on the crystal's structure and ground state.", "r²SCAN puts Cu's and Ag's filled d levels too high, so such a compound's gap is typically 0.6 to 1.1 eV too narrow, and can close."], "caution": "Some of these results are doubtful; see the notes after them.", "values": {"stable_charges": null, "transition_levels": null, "formation_energy_with_fermi_level_at_valence_band_top_eV": null, "formation_energy_with_fermi_level_in_mid_gap_eV": null}, "structure": {"cell": {"a": 15.187, "b": 7.489, "c": 10.618}, "sites": [["Ag", "4a", 0.0137, 0.0175, 0], ["Ag", "4a", 0.059, 0.2337, 0.2236], ["Ag", "4a", 0.0683, 0.5725, 0.9048], ["Ag", "4a", 0.0911, 0.6064, 0.5825], ["Ag", "4a", 0.1324, 0.2698, 0.7582], ["Ag", "4a", 0.2234, 0.0057, 0.9714], ["Ag", "4a", 0.2305, 0.8765, 0.5755], ["Ag", "4a", 0.2407, 0.6353, 0.7945], ["Ge", "4a", 0.1234, 0.7317, 0.2372], ["S", "4a", 0.004, 0.7274, 0.1164], ["S", "4a", 0.1139, 0.8259, 0.7549], ["S", "4a", 0.1204, 0.2709, -0.0056], ["S", "4a", 0.1217, 0.4942, 0.3631], ["S", "4a", 0.1276, 0.9727, 0.3612], ["S", "4a", 0.2402, 0.7286, 0.1125]], "relaxed_in": "r²SCAN", "starting_structure": "a measured one from the Crystallography Open Database"}, "ground_state": {"method": "r²SCAN", "program": "our DFT code", "energy_above_hull_meV_per_atom": 0, "magnetic_order": "none"}, "notes_on_the_results": {"notes": ["The band edges are HSE06's, by our DFT code, 1.5 eV apart. Aligned by the mean electrostatic potential, HSE06's valence-band top lies 0.49 eV below r²SCAN's, and its conduction-band bottom 0.10 eV above r²SCAN's, whose gap is 0.94 eV with the supercell's settings. Unless it is said below, a deep level stays put while those edges move, so its depth changes by that edge's shift.", "The defect's levels aren't settled, since at a charge of −1 the whole cell rearranged. Started from the same rearrangement, the perfect supercell gains nothing that matters in PBEsol, so the rearrangement is the defect's own, and reaches too far for this cell.", "The study goes on without counting those runs of the defect, so none of the numbers below is settled. That leaves no calculated state at a charge of −1, though one there may be stable. It may lie far lower, so any formation energy below may be far too high, and any charge beyond those that were calculated is a guess. As the Fermi level rises through the gap, the defect's charge goes from +1 to 0. (+1/0) is shallow: no deeper state of its electron was found, and a hydrogen-like model with a calculated band mass of 0.22 free-electron masses binds it by roughly 0.012 eV.", "At a charge of +1, it has 4 S at 2.50 to 2.88 Å and 4 Ag at 2.81 to 3.04 Å, and 2 Ag atoms have moved 1.0 to 1.2 Å away from it.", "Formation energy, not settled: 0.25 eV with the Fermi level in mid-gap (−0.52 eV at the valence-band top and 1.01 eV at the conduction-band bottom), under the conditions of growth that favour the defect most, with a chemical potential, counted from the element at 0 K, of 0.00 eV for Ag, in equilibrium with elemental Ag. Under the conditions that favour it least, it costs 0.26 eV more. Where the energy is below zero, the defect would form until it had moved the Fermi level.", "At a charge of −1 at least one starting structure didn't settle, or rearranged the whole cell, and is left out. Where Ag has a partly filled d or f shell, its levels are less sure, since r²SCAN misplaces such a shell."], "on_the_method": {"known_error": "This sort of defect wasn't checked systematically, but donors' levels deeper than 0.1 eV were 0.4 eV from measured ones on average, and anion vacancies' 0.6 eV; formation energies were 0.5 eV off for Schottky and Frenkel pairs, nearly all in halides, and a like calculation of neutral oxygen vacancies was 0.8 eV off."}}, "run_times": {"this_property": ["Our DFT code, r²SCAN single point (60 atoms, 12 k-points): 22 s on 16 vCPUs (AMD EPYC).", "Our DFT code, HSE06 single point (60 atoms, 4 k-points): 5.1 min on 32 vCPUs (AMD EPYC).", "Our DFT code, r²SCAN single point with band energies (60 atoms, 16 k-points, bands at 4 k-points): 32 s on 16 vCPUs (AMD EPYC).", "Our DFT code, r²SCAN DFPT Γ-point phonons, permittivity and Born charges with their ground state (60 atoms, 24 k-points, 90-point k-mesh for the density and further k-points of its own for the field's response): 20 min on 32 vCPUs (AMD EPYC).", "pydefect, finite-size charge corrections, 9 runs: 2 to 3 s each on 4 vCPUs (AMD EPYC), summing to 19 s.", "Its runs, timed or not, include those on the perfect crystal, and any on an element, but not those behind its hull of competing phases."]}}